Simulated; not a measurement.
{"formula": "Si3N4", "space_group": "P31c", "property": "band gap", "method": {"name": "HSE06, without phonons or spin–orbit coupling, but for the values that name the coupling", "program": "dft"}, "values": {"band_gap_eV": 6.14, "gap_type": "indirect", "valence_top_at": "M", "conduction_bottom_at": "Γ", "least_direct_gap_eV": 6.2, "least_direct_gap_at": "Γ", "band_gap_with_spin_orbit_eV": 6.14}, "structure": {"cell": {"a": 7.752, "c": 5.619}, "sites": [["Si", "6c", 0.082, 0.5125, 0], ["Si", "6c", 0.0863, 0.8328, 0.2922], ["N", "2a", 0, 0, 0.2928], ["N", "2b", "1/3", "2/3", 0.9445], ["N", "6c", 0.0034, 0.6852, 0.0386], ["N", "6c", 0.0455, 0.3902, 0.2727]], "relaxed_in": "r²SCAN", "starting_structure": "a calculated one from the Materials Project"}, "measured": ["The measured optical gap is 5.6 eV, read as the energy of exciton creation, at an unstated temperature, by diffuse reflectance, taken here to be of the form with space group P31c (assessed by ten Kate et al., Journal of Materials Chemistry C, 2017).", "A measured optical gap includes the effect of vibrations, which usually narrow it, by as much as 1 eV in the widest gaps. The exciton's binding lowers it too, and only some calculations include that. It can lie above a calculated one where the gap is indirect or forbidden, or where it is read from a Tauc plot, which depends on the kind of transition that is assumed."], "ground_state": {"method": "r²SCAN", "program": "dft", "energy_above_hull_meV_per_atom": 0, "band_gap_eV": 5.34, "magnetic_order": "none"}, "notes_on_the_results": {"notes": ["Spin–orbit coupling doesn't change the gap in r²SCAN on this structure, and so is taken not to change HSE06's."], "on_the_method": {"known_error": "In our tests on 19 crystals other than halides to which it gave over 6 eV, HSE06 missed the measured gap, mostly an edge of absorption, by 0.65 eV on average, and was usually too narrow."}}, "run_times": {"this_property": ["HSE06 single point with band energies (28 atoms, 24 k-points, bands at 1 k-point): 43 s on 16 vCPUs (AMD EPYC).", "r²SCAN+SOC single point with band energies (28 atoms, 36 k-points, with a search for the band edges): 3.9 min on 16 vCPUs (AMD EPYC).", "Together these used 73 vCPU-minutes.", "Of these, the runs added for a study of the band edges with spin–orbit coupling used 62 vCPU-minutes."]}}